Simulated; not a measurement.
{"formula": "C14H18CoN12O8", "space_group": "P-1", "property": "band gap", "method": {"name": "HSE06, without phonons or spin–orbit coupling", "program": "dft", "known_error": "In our tests on 44 magnetic insulators of 3d metals, HSE06 missed the measured gap, mostly an edge of absorption, by 0.7 eV on average, and was usually too wide."}, "notes": ["The least direct gap is taken within one spin.", "Excitations within a partly filled d shell can absorb light far below this gap.", "Coordinates of k are in the reciprocal axes of the conventional cell.", "The remaining notes are on the crystal's structure and ground state.", "r²SCAN+rVV10 can choose the wrong magnetic order, or give one to a crystal that really has none."], "caution": "The crystal's structure or ground state is in some doubt; see the notes after the results.", "values": {"band_gap_eV": 3.22, "gap_type": "indirect, but nearly direct", "valence_top_at": "zone-boundary point k = (0.5, −0.5, 0)", "conduction_bottom_at": "zone-boundary point k = (0, 0, 0.5)", "least_direct_gap_eV": 3.24, "least_direct_gap_at": "zone-boundary point k = (0, 0, 0.5)"}, "structure": {"cell": {"a": 7.023, "b": 8.617, "c": 9.116, "alpha": 71.99, "beta": 81.67, "gamma": 88.61}, "sites": [["Co", "1a", 0, 0, 0], ["C", "2i", 0.0375, 0.8809, 0.3424], ["C", "2i", 0.0891, 0.7807, 0.4812], ["C", "2i", 0.1625, 0.6998, 0.2191], ["C", "2i", 0.209, 0.5982, 0.3607], ["C", "2i", 0.2947, 0.4403, 0.3732], ["C", "2i", 0.3247, 0.8606, 0.8216], ["C", "2i", 0.4622, 0.1159, 0.2464], ["O", "2i", 0.1118, 0.1956, 0.0468], ["O", "2i", 0.23, 0.7429, 0.8127], ["O", "2i", 0.2634, 0.9692, 0.881], ["O", "2i", 0.3026, 0.4136, 0.8086], ["N", "2i", 0.0753, 0.8406, 0.211], ["N", "2i", 0.1735, 0.6389, 0.4917], ["N", "2i", 0.3197, 0.3731, 0.2587], ["N", "2i", 0.3532, 0.3421, 0.505], ["N", "2i", 0.395, 0.2322, 0.3264], ["N", "2i", 0.4175, 0.2107, 0.4734], ["H", "2i", 0.0369, 0.006, 0.6657], ["H", "2i", 0.0028, 0.2437, 0.0975], ["H", "2i", 0.0603, 0.8122, 0.5884], ["H", "2i", 0.1808, 0.2828, 0.9559], ["H", "2i", 0.1946, 0.6663, 0.113], ["H", "2i", 0.28, 0.5286, 0.795], ["H", "2i", 0.3068, 0.3995, 0.7062], ["H", "2i", 0.3747, 0.1281, 0.1541], ["H", "2i", 0.4429, -0.0058, 0.3306]], "relaxed_in": "r²SCAN+rVV10", "starting_structure": "a measured one from the Crystallography Open Database"}, "ground_state": {"method": "r²SCAN+rVV10", "program": "dft", "energy_above_hull_meV_per_atom": 236, "band_gap_eV": 1.48, "magnetic_order": "ferromagnetic", "kind_of_order_is_decided_in_this_method": false}, "notes_on_the_results": {"notes": ["Both edges belong to the minority spin.", "The remaining notes are on the crystal's structure and ground state.", "Its volume ends 7% smaller than in the measured structure from which it began. The calculation leaves out thermal and zero-point expansion.", "The magnetic order is undecided, since the lowest states are too close to rank with confidence. The spins lie 7.0 Å or more apart and hardly couple, so they would be paramagnetic at all but the lowest temperatures."]}, "run_times": {"this_property": ["HSE06 single point with band energies (53 atoms, 18 k-points, bands at 6 k-points, spin-polarised): 1.9 min on 32 vCPUs (AMD EPYC)."]}}